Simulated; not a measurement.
{"formula": "Eu2TiO5", "space_group": "Pnma", "property": "refractive index and optical absorption", "method": {"name": "r²SCAN by independent particles, moved to HSE06's gap, without excitons, local fields, phonons or spin–orbit coupling", "program": "dft", "known_error": "We have no test on magnets, and in our tests on 54 other crystals with direct gaps over 1.2 eV, it missed the refractive index measured below the gap by 3% on average."}, "notes": ["Spin–orbit coupling, which is left out, splits a partly filled f shell, and may change the gap and this spectrum markedly.", "The onsets share the error of HSE06's gap. We have no test on trivalent europium, whose empty 4f level may set the gap, and in our tests on three chalcogenides of divalent europium, whose gaps start from 4f levels, HSE06 was 1 to 1.5 eV narrower than the measured gap.", "The remaining notes are on the crystal's structure and ground state.", "r²SCAN puts Eu's filled 4f levels too high, which narrows the gap of a compound of divalent Eu or closes it, and its volume can be 5% too small. It also binds trivalent Eu too weakly, by about 0.6 eV for each Eu atom beyond its usual error, in our test against measurement.", "Beside the open 4f shell of trivalent Ce, Eu or Yb, the gap in r²SCAN usually opens at the 4f levels, and was 4 to 8 times too narrow in our tests on five oxides.", "r²SCAN can choose the wrong magnetic order, or give one to a crystal that really has none."], "caution": "Some of these results are doubtful; see the notes after them.", "structure": {"cell": {"a": 10.603, "b": 3.778, "c": 11.25}, "sites": [["Eu", "4c", 0.1066, 0.25, 0.2197], ["Eu", "4c", 0.1355, 0.25, 0.5604], ["Ti", "4c", 0.1833, 0.25, 0.8777], ["O", "4c", 0.021, 0.25, 0.8394], ["O", "4c", 0.2267, 0.25, 0.0414], ["O", "4c", 0.2681, 0.25, 0.7295], ["O", "4c", 0.2639, 0.25, 0.3813], ["O", "4c", 0.4932, 0.25, 0.1033]], "relaxed_in": "r²SCAN", "starting_structure": "a measured one from the Crystallography Open Database"}, "values": {"refractive_index_at_long_wavelengths": 1.99, "electronic_permittivity": 3.96, "refractive_index_at_589_nm": 2.04, "birefringence_at_long_wavelengths": 0.004, "birefringence_at_589_nm": 0.008, "abbe_number": 24, "onset_of_direct_absorption_at_1_per_μm_eV": 3.46, "onset_above_band_gap_eV": 0.05, "onset_of_direct_absorption_at_10_per_μm_eV": 3.7, "direct_absorption_at_589_nm_per_μm": 0, "efficiency_of_an_ideal_solar_cell_0.5_μm_thick_by_direct_absorption_percent": 1.4}, "ground_state": {"method": "r²SCAN", "program": "dft", "energy_above_hull_meV_per_atom": 0, "magnetic_order": "ferromagnetic"}, "notes_on_the_results": {"notes": ["Every transition is moved up by 3.07 eV, which makes the least direct gap 3.42 eV, as in HSE06. That is also its band gap.", "The transition across r²SCAN's least direct gap, at Γ, is forbidden or nearly so: its Kane energy 2|p|²/m is under 0.01 eV. No transition at that point up to 3.0 eV higher has a mean Kane energy of 1 eV.", "The polarisations' onsets lie close together: their spread, from where one reaches 1 per μm to where all do, is 0.03 eV.", "Up to 10 eV, the mean ε₂, smoothed by 0.1 eV, has peaks of 1.8 at 4.1 eV, 0.93 at 4.9 eV and 1.2 at 6.4 eV.", "The shift exceeds the gap that it corrects, so the strength of the absorption near the edge is uncertain. Where that absorption is strong, the index is uncertain too, even at long wavelengths. In a magnet one shift for all transitions is crude, and those within an ion's own shell, which colour many such crystals, are missing. r²SCAN misplaces the f levels of Eu, so the transitions from or to them are unreliable.", "The remaining notes are on the crystal's structure and ground state.", "Its Eu has a moment of about 6 μB, which marks it as trivalent, or nearly so. The real trivalent ion has no moment in its ground state, since its orbital moment, which is left out here, cancels its spin. r²SCAN also puts its one empty majority-spin 4f level at or just above the Fermi level, which closes any real gap or makes it far too narrow."]}, "run_times": {"this_property": ["HSE06 single point with band energies (32 atoms, 24 k-points, bands at 4 k-points, spin-polarised): 1.8 min on 32 vCPUs (AMD EPYC).", "r²SCAN single point with independent-particle optics (32 atoms, 96 k-points, 48-point k-mesh for the optics, 388 bands, k·p interpolation between the k-points, spin-polarised): 2.1 min on 16 vCPUs (AMD EPYC).", "r²SCAN single point with independent-particle optics (32 atoms, 96 k-points, 1 k-point for the optics, 153 empty bands, spin-polarised): 3.0 min on 16 vCPUs (AMD EPYC).", "Together these used 2.3 vCPU-hours."]}}